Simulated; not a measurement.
{"title": "Oxidant's insertion, on hydroxylated monoclinic ZrO₂(-111), with 4.5 bridging OH per nm²: first ZrCp(NMe₂)₃ binds at O–H and loses NMe₂ as HNMe₂; and in this step O₃ adds across a C–C bond of the grafted group's Cp", "sort": "oxidant's insertion", "process": "Steps of this sort occur in a co-reactant's half-cycle of atomic layer deposition. These molecules and this surface are one of many combinations that were calculated for comparison, and need not be a working process.", "equation": "O–Zr(C₅H₅)(NMe₂)₂* + O₃ → O–Zr(NMe₂)₂(C₅H₅O₃)*", "notation": "A star marks what is bound to the surface. The atoms before a grafted atom count the surface's hydrogens that its ligands have taken, and it may be bonded to more. Cp is cyclopentadienyl and NMe₂ is dimethylamido.", "surface": "hydroxylated monoclinic ZrO₂(-111), with 4.5 bridging OH per nm², carrying the product of O–H* + ZrCp(NMe₂)₃ → O–Zr(C₅H₅)(NMe₂)₂* + HNMe₂. Its Zr atom is bonded to two O of the face's own", "molecules": ["ZrCp(NMe₂)₃, (cyclopentadienyl)tris(dimethylamido)zirconium", "O₃, ozone"], "series": [{"series": "on several surfaces: first ZrCp(NMe₂)₃ binds at X–H and loses NMe₂ as HNMe₂; and in this step O₃ adds across a C–C bond of the grafted group's Cp", "what_changes": "the surface", "here": "hydroxylated monoclinic ZrO₂(-111), with 4.5 bridging OH per nm²"}], "method": {"slab": "The slab was cut from the bulk crystal, with 3 trilayers, of which the lowest is held. Water was split on it, at places that were sought with the learned potential PET-MAD and ranked in r²SCAN+rVV10. Its back has the same ending, which is held too. The cell has r²SCAN+rVV10's own lattice constants. Every OH bridges two Zr, whereas half of those on the like face of HfO₂ are terminal, so the two differ in their sites as well as their cation. For this record DFT relaxed all but the 45 held atoms of the slab's 154 (Zr₃₇C₉H₂₈N₂O₇₈), in a periodic cell of 11.97 by 12.18 Å at 114° (1.33 nm²) that is 30 Å high.", "dft": "Plane-wave PAW DFT in our DFT code, with a cutoff of 540 eV (around which the plane waves fade out), the Γ point alone, Gaussian smearing of 0.01 eV and a dipole correction. Each gas is one molecule in a box, at the same cutoff. Structures were converged on r²SCAN+rVV10's own forces, to 0.03 eV/Å unless a doubt says otherwise, by our optimiser, in which a learned potential only chooses the next point. Each energy is then a single point with a search for lower electronic states, magnetic ones included. The values in HSE06-D3(BJ), rev-vdW-DF2 and RPBE are such single points on r²SCAN+rVV10's structures, and not those methods' own minima or saddles. RPBE has no dispersion term, so can put a state that dispersion binds, as it does a large adsorbed molecule, far too high.", "search": "Paths were searched with the potential PET-MAD (PET-MAD-S 1.6, learned from r²SCAN without spin), with D3(BJ) added. From 5 choices of reacting atoms it relaxed 201 poses with the bonds half made, tried to climb from 13 of them to saddles, and drove the bonds from 20 other starts, and found 17 paths, repeats included. A second learned potential made 129 further searches for saddles and relaxed 200 poses of the adsorbed gas. The path that is given began as the second potential's proposal. 9 of the lowest paths were then tried in DFT. The record gives one that runs downhill from the gas if there is one, and otherwise the lowest, preferring those without side reactions. Each saddle has a negative curvature in DFT, and was followed down on both sides. A lower path, or another reaction altogether, may exist. Any barrier between the gas and the path's start wasn't searched for in DFT.", "zero_point_terms": "They are harmonic, from the vibrations of 12 atoms at and around the reacting bonds, with all the others held. Each is for r²SCAN+rVV10's own states, and needn't suit a method whose value is between others."}, "known_errors": ["This sort of step hasn't been checked against measurements. Where 17 of our saddles' energies from the gas were set against experiments, mostly for small molecules on silicon and metals, r²SCAN+rVV10 was off by 0.38 eV on average (70% of their mean size), and too low in 16. On the same structures the error was 0.30 eV (55%) in rev-vdW-DF2, 0.28 eV (51%) in RPBE.", "In 97 random steps of this kind, searched with one potential, a second search with twice the tries found a path more than 0.1 eV lower, or one with no barrier, in 16, where barriers averaged 0.9 eV. Three slower ones hadn't ended, and neither search can find a mechanism that wasn't among its routes.", "On our structures, mostly of non-metals, VASP's single points repeated 133 of r²SCAN+rVV10's barriers to 0.008 eV on average (1% of their mean size), and 159 reaction energies to 0.012 eV (1%). A finer k-mesh moved such values by under 0.01 eV on average (under 1%), and by 0.17 eV at most.", "Energies are electronic ones, extrapolated to no smearing, with no zero-point, thermal or entropy terms and no spin–orbit coupling. They hold for this slab and coverage, and the slab's size wasn't varied for this case."], "doubts": ["Ozone is partly a diradical, which one determinant describes poorly, so its barriers are less sure than the others'.", "Some of these results are doubtful; see the notes after them."], "reacting_bonds": {"site_and_mechanism": "across two of the ring's carbons", "bonds_to_form": ["C127–O155", "C128–O157"], "bonds_free_to_break_or_stay": ["Zr126–C127", "Zr126–C128"]}, "outcome": "One saddle was found on the path.", "values": [{"quantity": "barrier", "definition": "The energy of the saddle less that of the adsorbed complex. The path itself starts 1.23 eV above the latter, and no barrier between those two was calculated.", "eV": {"r²SCAN+rVV10": 1.5, "HSE06-D3(BJ)": 1.47, "rev-vdW-DF2": 1.1, "RPBE": 0.73}, "agreement": "The slab's 3 methods with dispersion span 0.40 eV, or 27% of r²SCAN+rVV10's value.", "zero_point_term_to_add_eV": {"r²SCAN+rVV10": 0.0}}, {"quantity": "saddle's energy from the gas", "definition": "The energy of the saddle less that of the reactants apart. It's negative where the saddle lies below the gas's level.", "eV": {"r²SCAN+rVV10": -0.03, "HSE06-D3(BJ)": 0.33, "rev-vdW-DF2": -0.02, "RPBE": 0.43}, "agreement": "The slab's 3 methods with dispersion lie on both sides of zero, and span 0.36 eV.", "zero_point_term_to_add_eV": {"r²SCAN+rVV10": 0.04}}, {"quantity": "reverse barrier", "definition": "The energy of the saddle less that of the path's end.", "eV": {"r²SCAN+rVV10": 1.13, "HSE06-D3(BJ)": 1.52, "rev-vdW-DF2": 0.93, "RPBE": 0.81}, "agreement": "The slab's 3 methods with dispersion span 0.59 eV, or 52% of r²SCAN+rVV10's value.", "zero_point_term_to_add_eV": {"r²SCAN+rVV10": -0.08}}, {"quantity": "adsorption energy, with the surface already a radical", "definition": "The energy of the adsorbed complex less that of the reactants apart. In that state the surface already has unpaired spins, so the gas isn't merely adsorbed. Only places near the reacting sites were searched.", "eV": {"r²SCAN+rVV10": -1.53, "HSE06-D3(BJ)": -1.13, "rev-vdW-DF2": -1.12, "RPBE": -0.29}, "agreement": "The slab's 3 methods with dispersion agree on the sign, and span 0.41 eV, or 27% of r²SCAN+rVV10's value. RPBE, without dispersion, has the same sign as r²SCAN+rVV10.", "zero_point_term_to_add_eV": {"r²SCAN+rVV10": 0.05}}, {"quantity": "reaction energy", "definition": "The energy of the path's end less that of the reactants apart. It's negative where the step releases energy. The product is the minimum in which this path ends, and may not be the lowest.", "eV": {"r²SCAN+rVV10": -1.16, "HSE06-D3(BJ)": -1.19, "rev-vdW-DF2": -0.96, "RPBE": -0.37}, "agreement": "The slab's 3 methods with dispersion agree on the sign, and span 0.23 eV, or 20% of r²SCAN+rVV10's value. RPBE, without dispersion, has the same sign as r²SCAN+rVV10.", "zero_point_term_to_add_eV": {"r²SCAN+rVV10": 0.12}}], "rate_constants": {"about": "log₁₀ of rates in s⁻¹ over one saddle at one site, by harmonic transition-state theory. Each takes its method's energies, and r²SCAN+rVV10's quantum vibrations of the atoms that the zero-point terms cover, with those under 50 cm⁻¹ raised to that. The spread is that of the methods with dispersion. It isn't the whole error, since tunnelling, other paths, anharmonic motion and the other atoms' entropy are left out. None is given where a barrier is too low for the theory, or from a molecule that the method binds by under 3kT. They haven't been checked against measurements, and aren't rates of growth or etching.", "tables": [{"of": "From the gas over the saddle. It's for a free site and an ideal gas at 1 Torr, and holds while adsorbed molecules mostly desorb again. None is given where they would mostly fill the site.", "rates": [{"celsius": 200, "log10_per_second": {"r²SCAN+rVV10": null, "HSE06-D3(BJ)": -2.6, "rev-vdW-DF2": 1.2, "RPBE": -3.7}}, {"celsius": 300, "log10_per_second": {"r²SCAN+rVV10": null, "HSE06-D3(BJ)": -1.8, "rev-vdW-DF2": 1.3, "RPBE": -2.7}}, {"celsius": 400, "log10_per_second": {"r²SCAN+rVV10": 1.5, "HSE06-D3(BJ)": -1.2, "rev-vdW-DF2": 1.4, "RPBE": -2.0}, "spread_in_decades": 2.7}]}, {"of": "From the adsorbed complex over the saddle. The molecule can desorb instead, so this doesn't rank gases by how readily they react.", "rates": [{"celsius": 100, "log10_per_second": {"r²SCAN+rVV10": -6.8, "HSE06-D3(BJ)": -6.4, "rev-vdW-DF2": -1.4, "RPBE": 3.6}, "spread_in_decades": 5.4}, {"celsius": 200, "log10_per_second": {"r²SCAN+rVV10": -2.5, "HSE06-D3(BJ)": -2.2, "rev-vdW-DF2": 1.8, "RPBE": 5.7}, "spread_in_decades": 4.3}, {"celsius": 300, "log10_per_second": {"r²SCAN+rVV10": 0.3, "HSE06-D3(BJ)": 0.6, "rev-vdW-DF2": 3.8, "RPBE": 7.1}, "spread_in_decades": 3.5}, {"celsius": 400, "log10_per_second": {"r²SCAN+rVV10": 2.3, "HSE06-D3(BJ)": 2.5, "rev-vdW-DF2": 5.3, "RPBE": 8.0}, "spread_in_decades": 3.0}]}, {"of": "Backwards from the path's end over the saddle.", "rates": [{"celsius": 100, "log10_per_second": {"r²SCAN+rVV10": -0.7, "HSE06-D3(BJ)": -6.0, "rev-vdW-DF2": 2.0, "RPBE": 3.7}, "spread_in_decades": 8.0}, {"celsius": 200, "log10_per_second": {"r²SCAN+rVV10": 2.5, "HSE06-D3(BJ)": -1.7, "rev-vdW-DF2": 4.6, "RPBE": 6.0}, "spread_in_decades": 6.3}, {"celsius": 300, "log10_per_second": {"r²SCAN+rVV10": 4.6, "HSE06-D3(BJ)": 1.1, "rev-vdW-DF2": 6.3, "RPBE": 7.4}, "spread_in_decades": 5.2}, {"celsius": 400, "log10_per_second": {"r²SCAN+rVV10": 6.0, "HSE06-D3(BJ)": 3.1, "rev-vdW-DF2": 7.5, "RPBE": 8.5}, "spread_in_decades": 4.4}]}]}, "notes": ["A separate search over sites and conformers found no product of this equation alone that lies more than 0.05 eV below this path's."], "states": {"about": "All of these are r²SCAN+rVV10's, unless a key names another method. An atom's number is its place in the cell, and a bonded neighbour is any atom within about 1.3 times the sum of the covalent radii, which at a saddle can be a mere contact. Energies count from the surface before the step, with any arriving gas far away. An imaginary wavenumber is from DFT's curvature along a direction that the optimiser's model gave, so its size is a lower limit. Stiff vibrations are the harmonic ones above 1300 cm⁻¹, of the atoms around the reacting bonds alone. Atoms' moments are Hirshfeld's. A slab's gap and edges are those of the whole thin slab at its k-points, surface states and underside included, so they aren't the material's own. Where a molecule has no bound empty level, its LUMO is a state of its box. The dipole is the whole cell's, and is positive where its positive end is on top.", "in_order": [{"state": "the surface before the step", "is": "a minimum", "lengths_Å": {"Zr126–C127": 2.63, "Zr126–C128": 2.6}, "stiff_vibrations_per_cm": [1302, 1359, 1448, 1454, 3216, 3228, 3238, 3249], "bonded_neighbours_Å": {"Zr126": "O119 1.93, O107 2.21, N138 2.24, N147 2.27, C129 2.60, C130 2.60, C128 2.60, C131 2.61, C127 2.63, C137 2.86", "C127": "H132 1.08, C131 1.40, C128 1.41, Zr126 2.63", "C128": "H133 1.08, C127 1.41, C129 1.42, Zr126 2.60"}, "bader_charges_e": {"Zr126": 2.38, "C127": -0.1, "C128": -0.15}, "gap_eV": {"r²SCAN+rVV10": 3.81, "HSE06-D3(BJ)": 4.78}, "band_edges_from_the_vacuum_eV": {"r²SCAN+rVV10": {"highest_filled": -5.74, "lowest_empty": -1.93}, "HSE06-D3(BJ)": {"highest_filled": -6.28, "lowest_empty": -1.5}}, "dipole_e_Å": 0.14}, {"state": "the arriving gas", "is": "a molecule of O₃", "bonded_neighbours_Å": {"O155": "O156 1.27", "O157": "O156 1.27"}, "bader_charges_e": {"O155": -0.1, "O157": -0.1}, "moments_muB": {"molecule": 0.0, "O155": 0.34, "O157": -0.34}, "homo_lumo_gap_eV": {"r²SCAN+rVV10": 2.37, "HSE06-D3(BJ)": 4.42}}, {"state": "the adsorbed complex", "is": "a minimum off the path, the lowest that was found with the gas whole, which may lie at another site", "energy_eV": -1.53, "lengths_Å": {"O157–Zr98": 2.29, "O155–Zr102": 2.39}, "stiff_vibrations_per_cm": [1345, 1442, 1455, 3221, 3227, 3237, 3246], "bonded_neighbours_Å": {"Zr98": "8 O at 2.12 to 2.37", "Zr102": "O108 2.02, O81 2.02, O96 2.11, O114 2.12, O111 2.25, O88 2.32, O155 2.39", "O155": "O156 1.31, Zr102 2.39", "O157": "O156 1.40, Zr98 2.29"}, "bader_charges_e": {"Zr98": 2.69, "Zr102": 2.68, "O155": -0.35, "O157": -0.57, "sum over the atoms from the gas": -0.81}, "moments_muB": {"cell": 0.0, "N138": 0.58, "O155": -0.41, "O156": -0.39, "O157": -0.12}, "gap_eV": {"r²SCAN+rVV10": 1.07, "HSE06-D3(BJ)": 2.04}, "dipole_e_Å": 0.41, "other_bonds_since_the_reactants": "Zr98–O157 and Zr102–O155 formed, and Zr100–N138 parted"}, {"state": "the path's start", "is": "a minimum", "energy_eV": -0.3, "lengths_Å": {"C127–O155": 2.57, "C128–O157": 2.99, "Zr126–C127": 2.67, "Zr126–C128": 2.62}}, {"state": "the saddle", "is": "a saddle", "energy_eV": -0.03, "lengths_Å": {"C127–O155": 1.86, "C128–O157": 2.23, "Zr126–C127": 2.87, "Zr126–C128": 2.78}, "angles_deg": {"Zr126–C127–O155": 161, "Zr126–C128–O157": 165}, "imaginary_wavenumber_per_cm": 325, "stiff_vibrations_per_cm": [1306, 1387, 1400, 3227, 3231, 3246, 3261], "bonded_neighbours_Å": {"Zr126": "O119 1.91, O107 2.18, N138 2.23, N147 2.26, C131 2.57, C130 2.58, C129 2.58, C128 2.78, C137 2.82, C127 2.87", "C127": "H132 1.08, C131 1.45, C128 1.46, Zr126 2.87", "C128": "H133 1.08, C129 1.41, C127 1.46, Zr126 2.78", "O155": "O156 1.33", "O157": "O156 1.31"}, "bader_charges_e": {"Zr126": 2.37, "C127": 0.11, "C128": -0.03, "O155": -0.28, "O157": -0.28, "sum over the atoms from the gas": -0.47}, "gap_eV": {"r²SCAN+rVV10": 1.8, "HSE06-D3(BJ)": 2.28}, "dipole_e_Å": -0.47}, {"state": "the path's end", "is": "a minimum", "energy_eV": -1.16, "lengths_Å": {"C127–O155": 1.44, "C128–O157": 1.44, "Zr126–C127": 3.17, "Zr126–C128": 3.1}, "stiff_vibrations_per_cm": [1310, 1333, 1342, 3093, 3118, 3192, 3213], "bonded_neighbours_Å": {"Zr126": "O119 1.89, O107 2.17, N138 2.23, N147 2.27, C129 2.50, C130 2.55, C131 2.61, C137 2.79", "C127": "H132 1.09, O155 1.44, C131 1.51, C128 1.57", "C128": "H133 1.09, O157 1.44, C129 1.52, C127 1.57", "O155": "O156 1.43, C127 1.44", "O157": "O156 1.43, C128 1.44"}, "bader_charges_e": {"Zr126": 2.36, "C127": 0.47, "C128": 0.46, "O155": -0.52, "O157": -0.52, "sum over the atoms from the gas": -1.09}, "gap_eV": {"r²SCAN+rVV10": 2.84, "HSE06-D3(BJ)": 3.65}, "dipole_e_Å": -0.38}]}, "structures": {"about": "Positions in Å of the reacting groups and the atoms that hold them, with the vacuum along +z. The slab is periodic in its plane, so two bonded atoms may be printed a cell apart. The minima and saddles are r²SCAN+rVV10's.", "the path's start": "Zr126 9.16 1.52 17.32; C127 7.17 1.14 19.06; C128 7.76 2.39 19.36; C129 9.06 2.14 19.85; C131 8.13 0.13 19.28; H132 6.19 1.00 18.63; H133 7.27 3.35 19.27; O155 6.29 0.76 21.44; O156 6.99 1.55 22.15; O157 6.66 2.79 22.11", "the saddle": "Zr126 9.17 1.52 17.29; C127 6.95 1.14 19.07; C128 7.58 2.42 19.39; C129 8.91 2.16 19.78; C131 8.00 0.15 19.12; H132 6.09 1.07 18.43; H133 7.15 3.38 19.16; O155 5.98 0.71 20.59; O156 6.56 1.39 21.57; O157 6.50 2.68 21.33", "the path's end": "Zr126 9.19 1.51 17.24; C127 6.57 1.06 18.99; C128 7.19 2.44 19.43; C129 8.66 2.15 19.61; C131 7.76 0.13 18.95; H132 5.94 1.10 18.11; H133 6.91 3.28 18.79; O155 5.68 0.74 20.07; O156 6.28 1.40 21.20; O157 6.52 2.71 20.67"}, "notes_on_the_results": {"doubts": ["The path's start lies 1.23 eV above the adsorbed complex. No path up to it was converged, so a higher saddle may lie there. Or a much easier way may start from that complex.", "In the adsorbed complex the surface's own atoms have moments of 1.0 μB in all, where they had almost none. So an electron has already passed, or a bond has opened, and any value that counts from that state isn't from the unreacted gas."]}, "run_times": ["search for the lowest product with the learned potential PET-MAD and D3(BJ), 2 runs (157 to 164 atoms): 649 to 847 s each on 16 vCPUs (AMD EPYC).", "first guesses at the step's saddles with the learned potential PET-MAD and D3(BJ), 2 runs (157 to 164 atoms): 297 to 663 s each on 16 vCPUs (AMD EPYC, Intel Xeon).", "relaxations with a learned potential, and not DFT, 3 runs (154 to 157 atoms): 27 to 50 s each on one shared H100.", "checks of the proposed structures with the learned potential PET-MAD and D3(BJ), 3 runs (157 to 164 atoms): 47 to 271 s each on 8 vCPUs (AMD EPYC).", "r²SCAN+rVV10 relaxation in our DFT code, with the learned potential PET-MAD choosing the steps, 12 runs (126 to 157 atoms): 38 to 780 s each on 16 vCPUs (AMD EPYC, Intel Xeon, Intel Xeon 6975P-C).", "r²SCAN+rVV10 single point in our DFT code, with a search for lower electronic states, 15 runs (126 to 157 atoms): 76 to 663 s each on 16 vCPUs (AMD EPYC, Intel Xeon).", "r²SCAN+rVV10 relaxation of a molecule in our DFT code, with the learned potential PET-MAD choosing the steps (38 atoms): 38 s on 16 vCPUs (AMD EPYC).", "r²SCAN+rVV10 single point of a molecule in our DFT code, with a search for lower electronic states (38 atoms): 39 s on 16 vCPUs (AMD EPYC).", "search for the step's paths with the learned potential PET-MAD and D3(BJ) (157 atoms): 4,252 s on 16 vCPUs (AMD EPYC).", "searches for saddles and their ends with a learned potential, and not DFT, 3 runs (157 atoms): 7 to 50 s each on one shared H100.", "turning groups about their bonds, with no energies: 3 s on 4 vCPUs (AMD EPYC).", "r²SCAN+rVV10 relaxation of a molecule in our DFT code, with the learned potential PET-MAD choosing the steps, 2 runs (3 atoms): 18 to 55 s each on 8 vCPUs (AMD EPYC).", "r²SCAN+rVV10 single point of a molecule in our DFT code, with a search for lower electronic states, 2 runs (3 atoms): 31 to 55 s each on 8 vCPUs (AMD EPYC).", "r²SCAN+rVV10 search for saddles and their ends in our DFT code, with the learned potential PET-MAD choosing the steps (157 atoms): 8,080 s on 16 vCPUs (Intel Xeon 6975P-C).", "rev-vdW-DF2 single point of a molecule in our DFT code, with a search for lower electronic states (3 atoms): 19 s on 8 vCPUs (AMD EPYC).", "RPBE single point of a molecule in our DFT code, with a search for lower electronic states (3 atoms): 10 s on 8 vCPUs (AMD EPYC).", "HSE06-D3(BJ) single point of a molecule in our DFT code, with a search for lower electronic states (3 atoms): 12 s on 8 vCPUs (AMD EPYC).", "rev-vdW-DF2 single point in our DFT code, with a search for lower electronic states (154 atoms): 80 s on 16 vCPUs (AMD EPYC).", "RPBE single point in our DFT code, with a search for lower electronic states (154 atoms): 52 s on 16 vCPUs (AMD EPYC).", "HSE06-D3(BJ) single point in our DFT code, with a search for lower electronic states (154 atoms): 21 s on one H200.", "rev-vdW-DF2 single points on 3 structures in our DFT code, with a search for lower electronic states (157 atoms): 765 s on 16 vCPUs (Intel Xeon).", "RPBE single points on 3 structures in our DFT code, with a search for lower electronic states (157 atoms): 245 s on 16 vCPUs (AMD EPYC).", "HSE06-D3(BJ) single points on 3 structures in our DFT code, with a search for lower electronic states (157 atoms): 4,059 s on 16 vCPUs (Intel Xeon).", "r²SCAN+rVV10 force constants by finite differences in our DFT code, 4 runs (154 to 157 atoms): 640 to 3,454 s each on 16 vCPUs (AMD EPYC, Intel Xeon).", "r²SCAN+rVV10 force constants by finite differences in our DFT code (3 atoms): 103 s on 8 vCPUs (AMD EPYC)."]}